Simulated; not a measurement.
{"formula": "Mg3AsN", "space_group": "Pm-3m", "property": "relaxed structure and formation energy", "method": {"name": "r²SCAN", "program": "dft", "known_error": "On compounds other than oxides and halides in our tests, it missed measured formation enthalpies by 0.06 eV per atom and volumes by 1.6% on average. Its competing phases and elements may have used any of our builds. Put on one zero, their energies agreed within 0.13 meV per atom in nine of ten, but about one magnetic run in fifty ended in another state."}, "notes": ["The hull is built from a list of measured and predicted phases of these elements, in the same method. Most of those were relaxed by a learned potential and then loosely by DFT, which in a few left the potential's cell as it was.", "The formation energy is relative to hcp Mg, black As (not its usual form) and N₂ molecules.", "The relaxed crystal is itself among the listed phases, one from the Materials Project.", "The gap in r²SCAN is typically 20 to 30% too narrow, by our tests."], "caution": "Some of these results are doubtful; see the notes after them.", "values": {"formation_energy_eV_per_atom": -0.892, "energy_above_hull_meV_per_atom": 0, "cohesive_energy_eV_per_atom": 3.45, "band_gap_eV": 2.08, "gap_is_direct": true, "least_direct_gap_eV": 2.08, "density_g_per_cm3": 3.62, "volume_Å3_per_atom": 14.86, "magnetic_order": "none", "dimensions_of_bonding": 3, "is_polar": false, "nearest_neighbours_Å": {"Mg–N": 2.1, "Mg–As": 2.97}, "neighbours": {"Mg": "2 N at 2.10 Å (180° apart), 8 Mg at 2.97 Å and 4 As at 2.97 Å [MgN₂As₄ octahedron]", "As": "12 Mg at 2.97 Å", "N": "6 Mg at 2.10 Å"}, "lowest_mixture_of_other_formulas": [{"formula": "Mg3As2", "space_group": "Ia-3", "share_of_atoms": 0.5, "formation_energy_eV_per_atom": -0.794, "structure_is_from": "the Materials Project"}, {"formula": "Mg3N2", "space_group": "Ia-3", "share_of_atoms": 0.5, "formation_energy_eV_per_atom": -0.922, "structure_is_from": "the Materials Project"}], "energy_above_that_mixture_meV_per_atom": -35}, "structure": {"cell": {"a": 4.204}, "sites": [["Mg", "3c", 0, 0.5, 0.5], ["As", "1a", 0, 0, 0], ["N", "1b", 0.5, 0.5, 0.5]], "relaxed_in": "r²SCAN", "before_relaxation": {"source": "a calculated one from the Materials Project", "space_group": "Pm-3m", "cell": {"a": 4.206}, "sites": [["Mg", "3c", 0, 0.5, 0.5], ["As", "1a", 0, 0, 0], ["N", "1b", 0.5, 0.5, 0.5]]}}, "notes_on_the_results": {"notes": ["A learned potential took the relaxation's first steps, and DFT finished it. Its relaxation looked for no distortion of lower symmetry, except any that an order of spins or orbitals brings. A separate calculation of its harmonic phonons, in the same method, gave an imaginary mode. That may mean that the crystal would distort at 0 K. These values are for the structure as given.", "Through its 4 As and 2 N, Mg shares faces with 8 Mg, edges with 4 Mg, and corners with 22 Mg (Mg–N/As–Mg 120 to 180°).", "Another structure of this formula, one built by analogy with a form of Ca₃AsN, in space group Pnma, lies 1 meV per atom below the crystal, which counts as a tie, and has nearly the same volume.", "No moments survive from a start with parallel spins.", "The band gap is direct, at Γ."]}, "run_times": {"relaxation_and_ground_state": ["r²SCAN single point, 2 runs (5 atoms): 4 s (128 k-points, spin-polarised) and 5 s (500 k-points) on 4 vCPUs (AMD EPYC).", "r²SCAN relaxation (5 atoms, 128 k-points, 4 steps): 5 s on 4 vCPUs (AMD EPYC).", "r²SCAN single point with band energies, 2 runs (5 atoms, 128 k-points): 4 s (bands at 5 k-points) and 6 s (bands at 48 k-points) on 4 vCPUs.", "Together these used 96 vCPU-seconds."]}}